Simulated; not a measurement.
{"title": "On bare MgO(100), WCl₆ converts the oxide: one Mg atom leaves with Cl ligands, and the rest of the reagent stays", "sort": "conversion", "process": "A model of a step in thermal atomic layer etching. Materials and reagents are varied systematically, so this pair needn't be a known or workable etch.", "surface": "bare MgO(100). The reacting atom is one of the top Mg atoms, chosen for its low coordination. It starts with 5 O as neighbours.", "notation": "Each energy is that of its equation's right side less the left, so it's negative where energy is released. What isn't in square brackets is a gas.", "series": [{"series": "On oxides, WCl₆ converts the oxide: a metal atom leaves with Cl ligands, and the rest of the reagent stays", "what_changes": "the surface", "here": "bare MgO(100)"}, {"series": "On the (100) face of a rock-salt oxide, WCl₆ converts the oxide: a metal atom leaves with Cl ligands, and the rest of the reagent stays", "what_changes": "the compound", "here": "MgO"}, {"series": "On bare MgO(100), a reagent converts the oxide: one Mg atom leaves with Cl ligands, and the rest of the reagent stays", "what_changes": "the reagent", "here": "WCl₆"}], "method": {"slab": "The slab was cut from the bulk crystal, with 3 planes, of which the lowest is held. Its back is bare and relaxed. For this record DFT relaxed all but the 32 held atoms of the slab's 96 (Mg₄₈O₄₈), in a periodic cell of 11.87 by 11.87 Å at 90° (1.41 nm²) that is 25 Å high.", "dft": "Plane-wave PAW DFT in our DFT code, with a cutoff of 570 eV (around which the plane waves fade out), the Γ point alone, Gaussian smearing of 0.02 eV and a dipole correction. Each gas is one molecule in a box, at the same cutoff. Structures were converged on r²SCAN+rVV10's own forces, to 0.03 eV/Å unless a doubt says otherwise, by our optimiser, in which a learned potential only chooses the next point. Each energy is then a single point with a search for lower electronic states, magnetic ones included. The values in HSE06-D3(BJ), rev-vdW-DF2, RPBE and ωB97M-V are such single points on r²SCAN+rVV10's structures, and not those methods' own minima or saddles. RPBE has no dispersion term, so can put a state that dispersion binds, as it does a large adsorbed molecule, far too high.", "search": "Each changed surface was searched with the potential PET-MAD-S 1.6, learned from r²SCAN without spin, with D3(BJ) added, in 432 relaxations from random starts, short hot dynamics, ligands placed anew and hops of anions. Only forms in which every ligand is whole and bonded to some metal atom or the new centre, and no other metal atom has moved by over 1.6 Å, were counted. Those counts include a deeper search, from new starts and with more moves of anions, for the surface with 1 W in place of its Mg atom, and 4 Cl adsorbed. Molecules' shapes and spins were searched with the learned potential OrbMol-v2. DFT relaxed the lowest one or few of each, and its own lowest is given. A lower form may exist."}, "known_errors": ["This sort of step hasn't been checked against measurements on surfaces.", "A search with twice the effort and another seed led DFT to a form of one of the changed surfaces over 0.1 eV lower in 11 of 46 repeated cases (by up to 1.33 eV). Those repeats were made without any deeper search. On halides, slabs with 1.5 to 2.1 times the atoms changed 12 cases' energies by 0.076 eV on average (2.1% of their mean size), and by at most 0.22. VASP, on the same structures and where it found the same total moments, changed 26 cases' energies by 0.035 eV on average (1.3% of their mean size), and by at most 0.18. A finer k-mesh changed 24 cases' energies by 0.007 eV on average (0.2% of their mean size), and by at most 0.08.", "With two or more ligands on the atom, one search alone can miss a far lower form. ", "Molecules and crystals passed our check of the changes between like cases, against measured or tabulated enthalpies, which include the vibrations that these energies lack. r²SCAN+rVV10's mean errors, with their shares of the enthalpies' mean size, were 0.17 eV (5%) for 19 sublimations of halides, 0.10 eV (9%) for 13 gaseous dimers and adducts, 0.31 eV (33%) for 9 gas reactions that each exchange two to four F for Cl (half of it from InF₃ alone) and 0.33 eV (35%) for 4 reactions that form gaseous acetylacetonates. In the first two groups its values mostly lie above the enthalpies. On r²SCAN+rVV10's structures the four shares were 4, 8, 50 and 52% in HSE06-D3(BJ); 11, 10, 39 and 46% in rev-vdW-DF2; 43, 42, 41 and 53% in RPBE; 4, 5, 35 and 24% in ωB97M-V.", "Energies are electronic ones, extrapolated to no smearing, with no zero-point, thermal or entropy terms and no spin–orbit coupling. They hold for this slab and coverage, and the slab's size wasn't varied for this case.", "These are differences between minima. No barrier was calculated, nor any decomposition of the ligands, and each gas is the one written molecule, though some would condense or form larger ones.", "A conversion counts from the free reagent and the bare surface, so it includes the binding of all that stays. The merely adsorbed reagent may lie far lower, so a negative value doesn't show that the oxide is etched."], "values": [{"quantity": "energy of the conversion", "definition": "[the starting surface] + WCl₆ → [the surface with 1 W in place of its Mg atom, and 4 Cl adsorbed] + MgCl₂", "eV": {"r²SCAN+rVV10": -2.09, "HSE06-D3(BJ)": -2.49, "rev-vdW-DF2": -1.71, "RPBE": -1.19, "ωB97M-V": -2.57}, "agreement": "The 4 methods with dispersion agree on the sign, and span 0.86 eV, or 41% of r²SCAN+rVV10's value. RPBE, without dispersion, has the same sign as r²SCAN+rVV10."}], "states": {"about": "All of these are r²SCAN+rVV10's, unless a key names another method. An atom's number is its place in the cell, and a bonded neighbour is any atom within about 1.3 times the sum of the covalent radii. A slab's gap and edges are those of the whole thin slab at its k-points, surface states and underside included, so they aren't the material's own. Where a molecule has no bound empty level, its LUMO is a state of its box. The dipole is the whole cell's, and is positive where its positive end is on top. Numbers differ from state to state. Positions are those of the reacting atom, its ligands and their bonded neighbours, or of the atoms around a vacancy, with the vacuum along +z.", "each": [{"state": "the starting surface", "formula": "Mg₄₈O₄₈", "bonded_neighbours_Å": {"Mg74": "O58 2.08, O90 2.10, O89 2.10, O85 2.10, O86 2.10"}, "bonds_that_tie_it_to_the_surface_Å": {"Mg74": [2.08, 2.1, 2.1, 2.1, 2.1]}, "bader_charges_e": {"Mg74": 1.74}, "gap_eV": {"r²SCAN+rVV10": 4.09, "HSE06-D3(BJ)": 4.89}, "band_edges_from_the_vacuum_eV": {"r²SCAN+rVV10": {"highest_filled": -5.45, "lowest_empty": -1.36}, "HSE06-D3(BJ)": {"highest_filled": -6.1, "lowest_empty": -1.22}}, "dipole_e_Å": 0.0, "positions_Å": "O58 5.91 2.96 8.12; Mg74 5.91 2.96 10.20; O85 4.43 1.48 10.24; O86 4.43 4.44 10.24; O89 7.40 1.48 10.24; O90 7.40 4.44 10.24"}, {"state": "WCl₆", "formula": "WCl₆", "bonded_neighbours_Å": {"W1": "Cl2 2.29, Cl6 2.29, Cl4 2.29, Cl7 2.29, Cl5 2.29, Cl3 2.29"}, "bader_charges_e": {"W1": 2.55, "Cl7": -0.42}}, {"state": "the surface with 1 W in place of its Mg atom, and 4 Cl adsorbed", "formula": "Mg₄₇WO₄₈Cl₄", "other_starts_relaxed_by_dft_lie_higher_by_eV": [0.0, 0.0, 0.19], "bonded_neighbours_Å": {"W96": "O84 1.84, O88 1.87, O85 1.91, O89 2.00, O58 2.13, Cl99 2.25"}, "bonds_that_tie_it_to_the_surface_Å": {"W96": [1.84, 1.87, 1.91, 2.0, 2.13]}, "ligands'_bonds_to_metal_atoms_Å": ["Cl: Cl97–Mg73 2.51, Cl97–Mg76 2.45", "Cl: Cl98–Mg70 2.62, Cl98–Mg71 2.46", "Cl: Cl99–W96 2.25", "Cl: Cl100–Mg69 2.45, Cl100–Mg73 2.50"], "bader_charges_e": {"W96": 2.97, "Cl97": -0.86, "Cl98": -0.85, "Cl99": -0.46, "Cl100": -0.85, "sum over the ligands": -3.03}, "gap_eV": {"r²SCAN+rVV10": 2.24, "HSE06-D3(BJ)": 3.19}, "band_edges_from_the_vacuum_eV": {"r²SCAN+rVV10": {"highest_filled": -6.99, "lowest_empty": -4.75}, "HSE06-D3(BJ)": {"highest_filled": -7.63, "lowest_empty": -4.44}}, "dipole_e_Å": -1.58, "positions_Å": "O58 5.94 2.97 8.22; Mg69 2.90 -0.11 10.43; Mg70 2.78 3.05 10.49; Mg71 2.85 5.97 10.42; Mg73 5.91 -0.43 11.13; Mg76 8.91 -0.11 10.41; O84 4.57 1.74 10.21; O85 4.67 4.37 10.12; O88 7.32 1.72 10.14; O89 7.33 4.39 10.17; W96 5.93 2.96 10.35; Cl97 7.86 0.12 12.62; Cl98 3.03 4.70 12.52; Cl99 6.02 3.06 12.60; Cl100 3.99 0.15 12.62"}, {"state": "MgCl₂", "formula": "MgCl₂", "bonded_neighbours_Å": {"Mg1": "Cl3 2.17, Cl2 2.17"}, "bader_charges_e": {"Mg1": 1.7, "Cl2": -0.85, "Cl3": -0.85}, "homo_lumo_gap_eV": {"r²SCAN+rVV10": 5.94, "HSE06-D3(BJ)": 6.44}, "positions_Å": "Mg1 8.50 8.00 8.00; Cl2 10.53 7.66 8.71; Cl3 6.48 8.34 7.29"}]}, "run_times": ["r²SCAN+rVV10 relaxation in our DFT code, with the learned potential PET-MAD choosing the steps, 5 runs (96 to 100 atoms): 31 to 194 s each on 16 vCPUs (AMD EPYC, Intel Xeon).", "r²SCAN+rVV10 single point in our DFT code, with a search for lower electronic states, 5 runs (96 to 100 atoms): 44 to 130 s each on 16 vCPUs (AMD EPYC, Intel Xeon).", "search for low forms with the learned potential PET-MAD and D3(BJ), 4 runs (97 to 100 atoms): 1,408 to 1,869 s each on 16 vCPUs (AMD EPYC, Intel Xeon).", "search for low forms with the learned potential PET-MAD and D3(BJ) (96 atoms): 1,757 s on 32 vCPUs (AMD EPYC).", "rev-vdW-DF2 single point in our DFT code, with a search for lower electronic states, 2 runs (96 to 100 atoms): 24 to 59 s each on 16 vCPUs (AMD EPYC, Intel Xeon).", "RPBE single point in our DFT code, with a search for lower electronic states, 2 runs (96 to 100 atoms): 19 to 26 s each on 16 vCPUs (AMD EPYC).", "HSE06-D3(BJ) single point in our DFT code, with a search for lower electronic states (96 atoms): 13 s on one H100.", "ωB97M-V single point in our DFT code, with a search for lower electronic states (96 atoms): 21 s on one H200.", "search for a molecule's low forms with the learned potential OrbMol-v2, 2 runs (3 to 7 atoms): 8 to 17 s each on 8 vCPUs (AMD EPYC, Intel Xeon).", "r²SCAN+rVV10 relaxation of a molecule in our DFT code, with the learned potential OrbMol-v2 choosing the steps, 2 runs (3 to 7 atoms): 14 to 18 s each on 16 vCPUs (AMD EPYC).", "r²SCAN+rVV10 single point of a molecule in our DFT code, with a search for lower electronic states, 2 runs (3 to 7 atoms): 36 to 52 s each on 8 vCPUs (AMD EPYC).", "rev-vdW-DF2 single point of a molecule in our DFT code, with a search for lower electronic states, 2 runs (3 to 7 atoms): 24 to 26 s each on 8 vCPUs (AMD EPYC).", "RPBE single point of a molecule in our DFT code, with a search for lower electronic states, 2 runs (3 to 7 atoms): 12 s each on 8 vCPUs (AMD EPYC).", "HSE06-D3(BJ) single point of a molecule in our DFT code, with a search for lower electronic states (7 atoms): 8 s on one H200.", "ωB97M-V single point of a molecule in our DFT code, with a search for lower electronic states (7 atoms): 18 s on one H200.", "HSE06-D3(BJ) single point in our DFT code, with a search for lower electronic states (100 atoms): 625 s on 16 vCPUs (Intel Xeon).", "ωB97M-V single point in our DFT code, with a search for lower electronic states (100 atoms): 2,114 s on 16 vCPUs (Intel Xeon).", "HSE06-D3(BJ) single point of a molecule in our DFT code, with a search for lower electronic states (3 atoms): 25 s on 8 vCPUs (AMD EPYC).", "ωB97M-V single point of a molecule in our DFT code, with a search for lower electronic states (3 atoms): 52 s on 8 vCPUs (AMD EPYC)."]}